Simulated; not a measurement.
{"formula": "Ni10GeB3", "space_group": "Fm-3m", "property": "optical response and colour of a metal", "method": {"name": "r²SCAN", "program": "dft", "known_error": "In our tests on 21 metals, its reflectance near 633 nm missed the measured one by 4 percentage points in the median, but by 19 to 28 in copper, TiN and AuAl₂, and in an earlier test by 38 in VN."}, "notes": ["The spectrum is that of independent particles, without local fields or spin–orbit coupling. The free electrons' damping isn't calculated, but taken as 0.1 eV. The transitions between bands are smeared by 0.1 eV, and their lifetimes, which would smooth peaks and dips, are left out.", "A reflectance is a flat surface's at normal incidence, and the colour is that of its mirror reflection in daylight. They and ε are means over polarisations. The film is free-standing and has that mean ε, and the sunlight is AM1.5G. The sphere is far smaller than the wavelength, and a value for a range is a mean over photon energy. The dip is the lowest clear local minimum from 390 to 750 nm, and its place is only rough.", "The lowest plasmon is taken as the first energy at which ε₁ rises through zero with an ε₂ under 2, or under 5 if that zero is sharp. The strongest peak of energy loss can lie far higher. Over 8 eV ε₁ often grazes zero, so the plasmon can be many eV wide, and another zero could have counted. Its energy hasn't been tested against measurement."], "structure": {"cell": {"a": 10.331}, "sites": [["Ni", "32f", 0.3807, 0.3807, 0.3807], ["Ni", "48h", 0, 0.1665, 0.1665], ["Ge", "8c", 0.25, 0.25, 0.25], ["B", "24e", 0.2731, 0, 0]], "relaxed_in": "r²SCAN", "starting_structure": "a calculated one from the Alexandria database"}, "values": {"unscreened_plasma_energy_of_free_electrons_eV": 2.71, "lowest_plasmon_eV": 12.98, "interband_onset_eV": null, "reflectance_percent": {"450 nm": 45, "550 nm": 55, "633 nm": 57, "650 nm": 57}, "permittivity_at_633_nm": {"ε1": -2.0, "ε2": 22}, "dip_in_reflectance": {"wavelength_nm": 450, "reflectance_percent": 45}, "interband_ε2": {"0.5 eV": 86, "0.75 eV": 65, "1 eV": 59, "1.25 eV": 38, "1.5 eV": 24, "2 eV": 22, "3 eV": 16, "5 eV": 8.8}, "plasmonic_quality_−ε1/ε2_at_633_nm": 0.09, "colour_CIELAB": {"L*": 79, "a*": 0, "b*": 8, "C*": 8}, "sunlight_absorbed_by_an_opaque_piece_percent": 40, "daylight_through_a_10_nm_film_percent": 24, "absorption_of_a_small_sphere_in_water_um2_per_um3": {"400 to 700 nm": 15, "700 to 1350 nm": 4.7}, "mean_interband_ε2_from_800_to_2500_nm": 52}, "ground_state": {"method": "r²SCAN", "program": "dft", "energy_above_hull_meV_per_atom": 21, "magnetic_order": "none"}, "notes_on_the_results": {"notes": ["The mean ε₁ first rises through zero at 0.31 eV, but with an ε₂ of 107 that is too damped to count as a plasmon. The lowest zero that is sharp, or has little loss, is the plasmon at 12.98 eV.", "The mean ε₂ of the transitions between bands is already over 1 at 0.3 eV, the lowest energy that is looked at, so no onset is given. A clear window, in which it stays under 1 just above the plasmon, is looked for only where the plasmon lies under 5 eV.", "The absorption of a small sphere of it in water has no strong, clear peak between 0.5 and 5 eV, but rises to 55 μm² per μm³ by 5 eV. The sphere's plasmon needs ε₁ near −3.5 and a small ε₂."]}, "run_times": {"this_property": ["r²SCAN single point with independent-particle optics (28 atoms, 6×6×6 k-mesh, 399 bands, k·p interpolation between the k-points): 15 min on 4 vCPUs (Intel Xeon)."]}}